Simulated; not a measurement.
{"formula": "Mn3Co2RhAs3", "space_group": "Amm2", "property": "magnetic ground state among collinear orders", "method": {"name": "r²SCAN", "program": "dft", "known_error": "On metals of V to Ni other than oxides and halides in our tests, it told rightly whether a magnet has a net moment or is an antiferromagnet in 82 of 96, made strong magnets' net moments 14% too large on average, and gave moments to 13 of 22 that have no magnetic order. Its competing phases and elements may have used any of our builds. Put on one zero, their energies agreed within 0.13 meV per atom in nine of ten, but about one magnetic run in fifty ended in another state."}, "notes": ["The moments are spins alone, and a site's is that within a sphere whose radius is about 0.4 of its atom's shortest bond.", "A label such as Mn1 counts that element's sites, in the structure's order.", "Moments that are too large can reverse the polarisation's sign, as they do in iron.", "r²SCAN puts the magnetic metals Cr, Fe and Co too low in energy beside many of their compounds, so one that has been made can seem unstable, most of all where that element is among its competing phases.", "In our tests r²SCAN made most magnetic metals' net moments too large, a few by over half. A weak moment can be several times too large, and even a large one may not be real.", "r²SCAN's large moments on Mn made several metals' volumes over 5% too large in our tests."], "caution": "Some of these results are doubtful; see the notes after them.", "values": {"magnetic_order": "ferrimagnetic", "kind_of_order_is_decided_in_this_method": true, "net_moment_μB_per_formula_unit": 9.76, "magnetisation_T": 0.91, "site_moments_μB": {"Mn1": 3.66, "Mn2": 3.8, "Co": -0.76, "As1": -0.05, "As2": -0.07}, "spin_polarisation_at_fermi_level_percent": -22, "list_of_orders": [{"order": "parallel spins", "energy_meV_per_magnetic_atom": 0}, {"order": "parallel spins on Mn1 and Mn2 with Co opposed", "energy_meV_per_magnetic_atom": 9.7}, {"order": "spins opposed in none of the Mn1–Mn2 pairs at 3.17 Å, none at 3.25 Å and all of the Mn1–Mn1 pairs at 3.70 Å", "energy_meV_per_magnetic_atom": 10.5}, {"order": "spins opposed in all of the Mn1–Mn2 pairs at 3.17 Å, all at 3.25 Å and all of the Mn1–Mn1 pairs at 3.70 Å", "energy_meV_per_magnetic_atom": 24}]}, "structure": {"cell": {"a": 3.645, "b": 10.77, "c": 6.345}, "sites": [["Mn", "2a", 0, 0, 0], ["Mn", "4d", 0, 0.2023, 0.3784], ["Co", "4e", 0.5, 0.1296, 0.7181], ["Rh", "2b", 0.5, 0, 0.3315], ["As", "2a", 0, 0, 0.6096], ["As", "4e", 0.5, 0.1713, 0.0775]], "relaxed_in": "r²SCAN", "starting_structure": "a calculated one from the Materials Project"}, "ground_state": {"method": "r²SCAN", "program": "dft", "energy_above_hull_meV_per_atom": 32}, "notes_on_the_results": {"notes": ["By their coarse meshes of k-points, the list's energies can be several meV off.", "The polarisation is averaged over about 0.1 eV, and is negative since it favours the minority spin.", "Spins are opposed in all of the Co–Mn2 pairs at 2.76 Å and in none of the Co–Co pairs at 2.79 Å.", "This is the lowest state found from 17 collinear starts. The list's distances and energies, per Mn or Co atom, are from rougher runs with fewer k-points, on the structure relaxed from parallel spins. With the two compared states relaxed and with the full k-points, the best other state whose large spins aren't parallel lies 13.6 meV per Mn or Co atom higher. The list leaves out further states, from +35 up."]}}